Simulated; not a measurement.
{"formula": "InBi", "space_group": "P4/nmm", "property": "core-level shift in X-ray photoemission", "of": {"line": "In 3d", "reference": "indium, in space group 139"}, "method": {"name": "r²SCAN without spin–orbit coupling, with a core electron lifted to the Fermi level on one atom in a supercell of 32 atoms, and the valence electrons relaxed (ΔSCF). Our own script subtracts the reference crystal's result", "program": "VASP 6.6.1", "known_error": "In our tests on 43 lines of metals it missed the measured shifts by 0.3 eV on average, and Pd's and Pt's in intermetallics were about 0.6 too high."}, "notes": ["A positive shift is a higher binding energy than the reference's. The initial-state part is from the level's depth in the ground state, and the screening part is positive where the hole is screened less well than in the reference. Satellites, vibrations and surfaces are left out.", "The level's depth is from the crystal's own cell, and the screening part from two runs of the supercell with the same settings, with the hole and without. There the hole's atom is a species of its own, and the others may have softer PAW files.", "The reference was calculated at its measured structure.", "The remaining notes are on the crystal's structure and ground state.", "A real form can lie above another if it is made at high pressure or temperature. DFT can also misrank two forms, as r²SCAN puts rutile above anatase, and hcp Co above bcc."], "caution": "The crystal's structure or ground state is in some doubt; see the notes after the results.", "values": {"binding_energy_from_the_fermi_level_eV": 443.84, "binding_energy_shift_eV": -0.06, "initial_state_part_eV": -0.15, "screening_part_eV": 0.09, "counted_from": "the Fermi level", "reference_counted_from": "the Fermi level"}, "structure": {"origin_choice": 2, "cell": {"a": 4.863, "c": 5.157}, "sites": [["In", "2a", 0.75, 0.25, 0], ["Bi", "2c", 0.25, 0.25, 0.3667]], "relaxed_in": "r²SCAN+rVV10", "starting_structure": "a measured one from the Crystallography Open Database"}, "ground_state": {"method": "r²SCAN+rVV10", "program": "our DFT code", "energy_above_hull_meV_per_atom": 12, "magnetic_order": "none"}, "notes_on_the_results": {"notes": ["The remaining notes are on the crystal's structure and ground state.", "Its cell's c ends 8% longer than in the measured structure from which it began, which is beyond the usual error.", "The crystal lies 12 meV per atom above another structure of this formula, one from the Materials Project in space group F-43m.", "Spin–orbit coupling takes the ground state's density of states at the Fermi level from 0.23 to 0.16 per eV per atom."]}, "run_times": {"this_property": ["VASP, r²SCAN ground state with its core levels, 2 runs: 42 s (1 atom, 20×20×20 k-mesh) and 75 s (4 atoms, 1,764 k-points) on 16 vCPUs.", "VASP, r²SCAN ΔSCF core-level binding energy from a ground state and a core-hole run, 2 runs: 2.6 min (32 atoms, 3×3×3 k-mesh) and 4.8 min (27 atoms, 75 k-points) on 16 vCPUs.", "Together these used 2.5 vCPU-hours.", "Its runs, timed or not, include those on its reference."]}}